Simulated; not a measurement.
{"material": "amorphous SiO₂/largely crystalline HfO₂ with an oxide layer of 50% Dy and 50% In, at 3.6×10¹⁴ cations/cm²", "family": "thinner and thicker dipole layers between amorphous silica and largely crystalline hafnia", "design": {"dopant": "Dy", "codopant": "In", "share": 50, "cations": 4}, "added_cations_1e14_per_cm2": {"Dy": 1.81, "In": 1.81}, "method": "Learned potentials made this structure. NEP89 quenched the two films, and PET-MAD relaxed them, and then, with every mass set to 25 u, melted the middle of the stack at 5000 K, held it at 3200 K for 4.5 ps, cooled it to 1400 K in 9 ps and then to 100 K, and relaxed it. r²SCAN in our DFT code at 500 eV (PAW, Γ point, dipole correction) then relaxed it for up to 12 steps, towards 0.12 eV/Å. Atoms tagged 0 stayed where the potentials put them, and those tagged 2 moved as one body. The undoped stacks' and crystalline oxides' values were calculated beforehand in our DFT code, with the same PAW files. A threshold shift is the vacuum step of a blank, which is the same stack with a layer of HfO₂, less this stack's. The learned potential is poor for open 4f shells, so it melted Y in place of Dy, and only the DFT relaxation tells the two apart. There Dy is trivalent, with its 4f electrons held in the core, so their levels are left out of the gap. The blank's layer has as many cations as this one. What HSE06 adds to the blank is taken from a blank with eight. No cell was tested for whether bonds still join the silica to the hafnia.", "check_against_measurements": "At this dose the method failed its check. With La, Al and Y, mean shifts from the blank were 0.165 V off, where predicting no shift gives 0.166, though the three came out in the measured order. From the stack with no layer, which wasn't the check's zero, they were 0.05 V off. The measured values were interpolated or scaled from other doses, and the other elements and quantities are unchecked at this one. Measured with Dy alone, in other stacks: about −0.25 V from a 1 nm cap, of which an unknown share reached the interface (Van Elshocht et al., Journal of Vacuum Science and Technology B 27, 209, 2009). No measured shift was compared for In.", "limits": "There is no silicon channel, gate metal or fixed charge, and the layer was put at the interface by hand. The potentials have no explicit long-range electrostatics. PET-MAD's energies favour large dipoles more than r²SCAN's do, so it probably exaggerates differences between layers. The slab's free faces can set its gap. The melt's height is fixed by an assumed volume for each oxide, which the added thickness mostly repeats.", "note": "This is one small glass. Its step scatters from glass to glass by 0.6 to 1.2 V, depending on the layer, so only the mean of many is a prediction. A state's shares are as our DFT code divides it among the atoms, and another division would give other shares.", "caution": "Some of these results are doubtful; see the notes after them.", "zero_of_the_shifts": "The blank only adds HfO₂ to HfO₂, which should shift nothing, yet its vacuum step lies 0.21 ± 0.05 V from that of the stack with no layer, for an unknown cause. So the zero of these shifts is unsure by about that much, and those from the blank were mostly more negative than the measured ones. This layer's mean shift is negative from the blank and positive from the stack with no layer, so the calculation doesn't show which way it moves a threshold.", "threshold_shift_of_all_cells_V": {"mean": -0.118, "standard_error": 0.064, "cells": 128, "mean_from_the_stack_with_no_layer": 0.095}, "r2SCAN": {"vacuum_step_hafnia_less_silica_eV": -2.101, "slab_gap_eV": 4.211, "highest_filled_state_shares": {"Si": 0.04, "O": 0.96, "Hf": 0.0, "Dy": 0.0, "In": 0.0}, "lowest_empty_state_shares": {"Si": 0.02, "O": 0.47, "Hf": 0.42, "Dy": 0.02, "In": 0.08}, "threshold_shift_V": 0.841, "largest_force_left_eV_per_angstrom": 0.072, "dopants": {"Dy": {"effective_coordination_number": 5.19, "oxygen_bond_angstrom": 2.283, "share_of_its_oxygens_on_Si": 0.4, "share_of_its_oxygens_on_Hf": 0.6}, "In": {"effective_coordination_number": 4.63, "oxygen_bond_angstrom": 2.109, "share_of_its_oxygens_on_Si": 0.6, "share_of_its_oxygens_on_Hf": 0.5}}, "Si_O_Si_bridges": 42, "oxygens_on_one_Si": 12, "O_O_bonds": 0}, "structure_from_the_learned_potentials": {"cell_angstrom": [10.5, 10.5, 28.0], "elements": "Si O Si O O O O O O Si O O O O Si Si O Si O Si O O O O Si O Si Si O O Si O O Si Si Si O O O Si O Si O O O Si Si Si Si O O O O O O O O O O O Si Si O O Si O O Si O O O O O O O Hf Hf O O Hf O O O Hf O O Hf O Hf O O Hf O Hf O O Hf Hf O O Hf O O Hf O O O O Hf Hf Hf O O O O O Hf O Hf O O O O O O O O Hf Hf O O O Hf Hf Hf O O O O O O Hf Hf O Dy O O In O O In O Dy O", "tags": "0001010000110101000111100111100111110110010100100001100100011101111000111121211111212121212121111122121121212222111221222221121112212212122212221111111111", "positions_angstrom": [[9.522, 5.212, 6.522], [1.116, 10.161, 7.732], [8.882, 2.516, 6.515], [1.836, 9.733, 11.776], [2.77, 6.05, 5.689], [9.563, 5.417, 12.757], [8.828, 3.955, 5.738], [6.67, 3.954, 9.088], [2.35, 8.626, 5.807], [1.227, 9.735, 6.143], [2.591, 8.58, 16.631], [1.583, 7.454, 13.137], [7.623, 1.512, 6.248], [4.682, 8.252, 10.237], [9.323, 7.994, 6.462], [3.405, 4.411, 9.255], [2.025, 3.406, 5.427], [4.542, 7.228, 8.972], [2.175, 1.933, 7.478], [2.894, 0.308, 11.164], [8.39, 3.08, 12.495], [0.789, 1.836, 9.642], [2.487, 1.815, 11.618], [5.944, 7.46, 8.154], [6.15, 8.318, 6.774], [4.386, 10.442, 11.627], [0.9, 8.463, 12.067], [9.841, 8.2, 9.554], [2.835, 0.254, 9.541], [8.635, 5.38, 7.89], [1.447, 2.0, 6.02], [6.757, 9.986, 10.609], [6.256, 2.317, 11.078], [9.983, 10.066, 14.193], [9.452, 4.13, 11.823], [1.442, 2.782, 10.818], [1.71, 0.561, 5.3], [4.285, 3.093, 9.54], [5.83, 8.498, 12.671], [3.375, 7.465, 6.258], [9.518, 6.581, 5.679], [6.75, 2.857, 12.532], [7.717, 8.217, 6.354], [4.238, 5.762, 9.61], [3.365, 7.484, 7.883], [2.111, 4.739, 6.403], [4.757, 9.939, 16.908], [8.258, 4.146, 8.865], [6.875, 0.624, 7.414], [3.033, 4.495, 7.699], [9.944, 7.774, 7.968], [6.626, 1.849, 13.786], [0.34, 3.317, 11.831], [5.924, 9.937, 6.866], [8.842, 2.826, 8.113], [9.692, 9.817, 9.993], [4.935, 7.755, 5.802], [0.576, 4.932, 6.902], [10.242, 9.147, 5.773], [0.426, 7.693, 10.668], [8.059, 9.669, 9.715], [5.818, 2.664, 9.55], [5.98, 1.523, 8.406], [8.211, 8.011, 9.765], [5.445, 9.243, 11.305], [8.968, 4.4, 10.295], [10.023, 8.923, 12.942], [1.67, 0.915, 8.63], [10.326, 1.927, 6.143], [8.086, 10.448, 8.259], [2.108, 4.134, 10.181], [3.436, 0.49, 17.112], [6.138, 0.334, 17.118], [10.008, 9.316, 17.274], [1.382, 4.618, 22.696], [1.333, 10.155, 16.969], [8.387, 6.063, 21.166], [6.201, 4.344, 12.939], [1.388, 8.945, 18.812], [10.07, 7.804, 18.623], [2.807, 3.85, 17.67], [1.418, 1.26, 18.984], [6.63, 2.227, 20.69], [9.964, 2.082, 18.308], [1.376, 2.174, 22.633], [6.665, 5.749, 17.137], [3.131, 3.47, 22.272], [1.321, 6.356, 18.947], [6.632, 3.477, 22.276], [8.139, 4.198, 15.491], [4.885, 9.868, 22.692], [3.25, 2.057, 18.509], [10.129, 7.47, 20.675], [3.007, 7.779, 18.537], [8.39, 6.269, 19.022], [5.287, 3.191, 17.669], [8.138, 10.002, 17.177], [6.69, 5.298, 14.586], [6.635, 10.197, 20.879], [8.388, 9.875, 22.69], [6.679, 1.972, 18.453], [3.135, 4.941, 20.88], [10.398, 3.934, 17.629], [6.658, 7.469, 18.465], [10.132, 10.196, 20.869], [0.396, 1.397, 16.716], [3.13, 2.22, 20.684], [4.801, 9.209, 15.435], [4.885, 0.812, 21.17], [10.135, 8.724, 22.258], [1.383, 0.808, 21.158], [10.124, 2.224, 20.678], [8.289, 1.62, 16.792], [9.978, 6.463, 16.98], [8.115, 3.433, 18.638], [8.383, 2.182, 22.642], [4.885, 6.059, 21.169], [7.713, 6.923, 14.355], [3.137, 8.722, 22.262], [6.645, 7.475, 20.684], [3.139, 7.468, 20.68], [3.137, 10.193, 20.872], [4.879, 4.62, 22.7], [4.824, 5.656, 15.293], [4.803, 8.814, 18.169], [1.385, 7.427, 22.628], [4.907, 1.148, 19.171], [4.705, 5.056, 17.295], [1.331, 5.272, 17.164], [8.395, 7.431, 22.641], [6.634, 4.948, 20.887], [8.205, 8.748, 18.864], [8.383, 0.816, 21.164], [1.384, 6.054, 21.162], [8.554, 4.933, 17.438], [4.878, 2.177, 22.646], [8.408, 0.813, 19.021], [4.89, 7.428, 22.639], [8.384, 4.625, 22.697], [10.134, 4.942, 20.876], [4.882, 6.274, 18.984], [6.64, 8.725, 22.268], [10.131, 3.471, 22.268], [1.386, 9.868, 22.683], [3.055, 7.313, 14.96], [0.77, 9.603, 15.06], [7.038, 8.37, 16.693], [6.676, 8.758, 14.516], [3.138, 6.323, 17.105], [9.93, 1.1, 13.797], [8.459, 2.126, 14.754], [8.519, 9.776, 15.002], [10.112, 6.74, 14.245], [1.384, 5.825, 15.26]]}, "structure_after_r2SCAN": {"cell_angstrom": [10.5, 10.5, 28.0], "elements": "Si O Si O O O O O O Si O O O O Si Si O Si O Si O O O O Si O Si Si O O Si O O Si Si Si O O O Si O Si O O O Si Si Si Si O O O O O O O O O O O Si Si O O Si O O Si O O O O O O O Hf Hf O O Hf O O O Hf O O Hf O Hf O O Hf O Hf O O Hf Hf O O Hf O O Hf O O O O Hf Hf Hf O O O O O Hf O Hf O O O O O O O O Hf Hf O O O Hf Hf Hf O O O O O O Hf Hf O Dy O O In O O In O Dy O", "tags": "0001010000110101000111100111100111110110010100100001100100011101111000111121211111212121212121111122121121212222111221222221121112212212122212221111111111", "positions_angstrom": [[9.522, 5.212, 6.522], [1.116, 10.161, 7.732], [8.882, 2.516, 6.515], [1.794, 9.669, 11.721], [2.77, 6.05, 5.689], [9.474, 5.307, 12.733], [8.828, 3.955, 5.738], [6.67, 3.954, 9.088], [2.35, 8.626, 5.807], [1.227, 9.735, 6.143], [2.367, 8.242, 16.383], [1.551, 7.326, 12.992], [7.623, 1.512, 6.248], [4.583, 8.317, 10.16], [9.323, 7.994, 6.462], [3.387, 4.421, 9.259], [2.025, 3.406, 5.427], [4.542, 7.228, 8.972], [2.175, 1.933, 7.478], [2.864, 0.27, 11.165], [8.339, 2.948, 12.386], [0.783, 1.826, 9.64], [2.461, 1.775, 11.636], [5.944, 7.46, 8.154], [6.15, 8.318, 6.774], [4.351, 10.411, 11.658], [0.892, 8.354, 11.94], [9.814, 8.178, 9.532], [2.84, 0.261, 9.541], [8.635, 5.38, 7.89], [1.447, 2.0, 6.02], [6.723, 9.969, 10.565], [6.218, 2.18, 10.979], [9.86, 9.859, 13.951], [9.413, 4.033, 11.794], [1.436, 2.758, 10.824], [1.71, 0.561, 5.3], [4.271, 3.107, 9.518], [5.769, 8.336, 12.487], [3.375, 7.465, 6.258], [9.518, 6.581, 5.679], [6.7, 2.683, 12.425], [7.717, 8.217, 6.354], [4.22, 5.773, 9.631], [3.365, 7.484, 7.883], [2.111, 4.739, 6.403], [4.572, 9.608, 16.644], [8.258, 4.146, 8.865], [6.875, 0.624, 7.414], [3.033, 4.495, 7.699], [9.944, 7.774, 7.968], [6.577, 1.614, 13.618], [0.32, 3.257, 11.841], [5.924, 9.937, 6.866], [8.842, 2.826, 8.113], [9.669, 9.785, 10.005], [4.935, 7.755, 5.802], [0.576, 4.932, 6.902], [10.242, 9.147, 5.773], [0.456, 7.61, 10.534], [8.041, 9.646, 9.699], [5.797, 2.668, 9.507], [5.98, 1.523, 8.406], [8.185, 7.988, 9.743], [5.396, 9.239, 11.226], [8.99, 4.378, 10.274], [9.939, 8.726, 12.722], [1.67, 0.915, 8.63], [10.326, 1.927, 6.143], [8.086, 10.448, 8.259], [2.104, 4.117, 10.204], [3.251, 0.154, 16.823], [5.956, -0.006, 16.828], [9.833, 8.943, 16.994], [1.187, 4.242, 22.382], [1.147, 9.843, 16.747], [8.192, 5.687, 20.852], [6.109, 4.143, 12.824], [1.189, 8.598, 18.574], [9.882, 7.447, 18.325], [2.629, 3.51, 17.325], [1.244, 0.905, 18.648], [6.435, 1.852, 20.376], [9.762, 1.77, 18.044], [1.18, 1.799, 22.32], [6.499, 5.42, 16.817], [2.935, 3.095, 21.959], [1.126, 5.995, 18.638], [6.437, 3.102, 21.963], [8.022, 3.922, 15.263], [4.69, 9.493, 22.379], [3.092, 1.729, 18.193], [9.934, 7.094, 20.361], [2.804, 7.434, 18.249], [8.203, 5.931, 18.725], [5.065, 2.845, 17.412], [7.99, 9.695, 16.924], [6.592, 5.117, 14.444], [6.44, 9.822, 20.566], [8.192, 9.499, 22.377], [6.485, 1.646, 18.148], [2.94, 4.566, 20.567], [10.228, 3.595, 17.337], [6.473, 7.141, 18.164], [9.936, 9.821, 20.555], [0.118, 1.043, 16.429], [2.934, 1.844, 20.371], [4.602, 8.858, 15.189], [4.69, 0.436, 20.857], [9.94, 8.348, 21.945], [1.187, 0.433, 20.844], [9.928, 1.848, 20.365], [8.067, 1.325, 16.555], [9.798, 6.137, 16.667], [7.939, 3.097, 18.383], [8.188, 1.806, 22.328], [4.69, 5.684, 20.856], [7.607, 6.726, 14.178], [2.941, 8.347, 21.949], [6.45, 7.1, 20.37], [2.943, 7.093, 20.366], [2.942, 9.818, 20.558], [4.684, 4.245, 22.387], [4.658, 5.382, 15.031], [4.612, 8.471, 17.893], [1.189, 7.051, 22.314], [4.717, 0.781, 18.862], [4.51, 4.719, 16.988], [1.168, 4.93, 16.836], [8.199, 7.056, 22.327], [6.439, 4.572, 20.573], [8.018, 8.406, 18.595], [8.188, 0.44, 20.85], [1.189, 5.679, 20.848], [8.4, 4.589, 17.182], [4.682, 1.802, 22.333], [8.214, 0.459, 18.734], [4.695, 7.052, 22.325], [8.189, 4.25, 22.384], [9.938, 4.566, 20.563], [4.718, 5.906, 18.682], [6.445, 8.349, 21.955], [9.935, 3.096, 21.955], [1.19, 9.493, 22.37], [2.986, 7.014, 14.699], [0.611, 9.346, 14.834], [6.874, 8.074, 16.427], [6.551, 8.544, 14.311], [2.966, 5.988, 16.833], [9.83, 0.881, 13.53], [8.407, 1.888, 14.559], [8.408, 9.548, 14.761], [10.013, 6.68, 14.158], [1.249, 5.567, 14.986]]}, "notes_on_the_results": {"known_limit": "Where our DFT code holds a lanthanide's 4f shell in the core, it uses pslibrary's PAW files with an added f projector. That projector was set by agreement with VASP, so a repeat in VASP isn't wholly independent. "}, "run_times": ["melt and quench of 2 cells with the learned potential PET-MAD, 64 runs (154 atoms): 1,740 to 5,097 s each on 4 vCPUs (AMD EPYC, Intel Xeon).", "r²SCAN relaxation in our DFT code, 128 runs (154 atoms): 79 to 1,364 s each on 16 vCPUs (AMD EPYC, Intel Xeon).", "HSE06 single point in our DFT code, 4 runs (154 atoms): 399 to 471 s each on 16 vCPUs (AMD EPYC)."]}